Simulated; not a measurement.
{"formula": "Cu2HgI4", "space_group": "I-42m", "property": "Bader charges", "method": {"name": "r²SCAN+rVV10, with Bader's analysis of the density", "program": "our DFT code", "known_error": "In our tests on over 100 crystals, our DFT code's and VASP's mean charges of an element differed by 0.01 e in the median, and by about 0.3 e at most, in perchlorates, where our DFT code's match a calculation with all the electrons."}, "notes": ["A Bader charge is not an oxidation state: in a salt it's usually smaller, and in an alloy it also counts how the atoms share the space.", "Our own script averages the atoms' charges, and gives any maximum of the density on a bond between two like atoms of a non-metal or metalloid to those atoms.", "The values leave out spin–orbit coupling.", "The remaining notes are on the crystal's structure and ground state.", "r²SCAN binds monovalent Cu in halides too weakly against divalent Cu and the metal, by 0.3 to 0.5 eV for each Cu atom in our tests against measurement. So it makes the real CuCl, CuBr and CuI unstable, and halides with less Cu too stable.", "r²SCAN+rVV10 puts Cu's and Ag's filled d levels too high, so such a compound's gap is typically 1 to 2 eV too narrow, and can close.", "With spin–orbit coupling a gap in r²SCAN+rVV10 is usually too narrow, so it needn't be nearer the real one than the gap without."], "structure": {"cell": {"a": 6.03, "c": 12.348}, "sites": [["Cu", "4d", 0, 0.5, 0.25], ["Hg", "2a", 0, 0, 0], ["I", "8i", 0.2273, 0.2273, 0.3692]], "relaxed_in": "r²SCAN+rVV10", "starting_structure": "a measured one from the Crystallography Open Database"}, "values": {"mean_charges_e": {"Cu": 0.38, "Hg": 0.41, "I": -0.29}, "mean_basin_volumes_Å3": {"Cu": 16.6, "Hg": 27.8, "I": 40.9}}, "ground_state": {"method": "r²SCAN+rVV10", "program": "our DFT code", "energy_above_hull_meV_per_atom": 5, "magnetic_order": "none"}, "run_times": {"this_property": ["Our DFT code, r²SCAN+rVV10 single point with Bader charges (7 atoms, 200 k-points): 30 s on 4 vCPUs (AMD EPYC)."]}}